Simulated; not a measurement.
{"formula": "Tl2Mn2NpSe4", "space_group": "C2/m", "property": "relaxed structure and formation energy", "method": {"name": "r²SCAN+rVV10", "program": "dft", "known_error": "On compounds of Pa to Cm in our tests, with or without rVV10, it missed over 50 measured formation enthalpies by 0.07 to 0.08 eV per atom and 147 volumes by 2.2% on average."}, "notes": ["A learned potential took the relaxation's first steps, and DFT finished it. No distortion of lower symmetry was looked for, except any that an order of spins or orbitals brings, so the crystal may be unstable against one.", "The values with spin–orbit coupling rest on a further run, with no atom moved and the spins started along c. All the others leave it out. With Pa to Cm we haven't tested the coupling's effect on the formation energy against measurement, and it can differ much between functionals and between programs.", "The hull is built from a list of measured and predicted phases of these elements, in the same method. Most of those were relaxed by a learned potential and then loosely by DFT, which in a few left the potential's cell as it was.", "In our tests the cohesive energies of 22 transition metals missed by 0.4 eV per atom on average, and a compound carries its elements' errors in proportion.", "In our tests the cohesive energies of Th to Cm missed by up to 1 eV per atom.", "Without spin–orbit coupling, which lowers free atoms of Tl, Pb, Bi and Po, the cohesive energy is too high.", "The states at the Fermi level are averaged over about 0.1 eV.", "A label such as Se1 counts that element's sites, in the structure's order.", "Our list of phases has no other structure of this formula, so none was compared.", "A partly filled 5f shell has several states in r²SCAN, and a calculation can end in one that is up to 0.1 eV per atom above the lowest, with another gap and another ranking of the magnetic orders. In our tests, r²SCAN's volumes for metals with moments on uranium, plutonium or americium ran from 6% too small to 15% too large.", "The moments on neptunium are the spins alone, without the orbital moment, which opposes the spin and is usually as large or larger. The real moments on neptunium, and their order, may be quite different, and in many such metals they vanish.", "Neptunium has no stable isotope, so this crystal is radioactive.", "r²SCAN+rVV10 can give a metal moments that are too large, or that the real one lacks, and can choose the wrong order."], "values": {"formation_energy_eV_per_atom": -0.952, "energy_above_hull_meV_per_atom": 69, "cohesive_energy_eV_per_atom": 3.99, "band_gap_eV": 0.0, "states_at_fermi_level_per_eV_per_atom": 0.19, "unenhanced_sommerfeld_coefficient_mJ_per_K2_per_mol_of_atoms": 0.46, "density_g_per_cm3": 7.54, "volume_Å3_per_atom": 26.21, "magnetic_order": "antiferromagnetic", "kind_of_order_is_decided_in_this_method": true, "net_moment_μB_per_formula_unit": 0.0, "formation_energy_with_spin_orbit_eV_per_atom": -0.887, "band_gap_with_spin_orbit_eV": 0.0, "states_at_fermi_level_with_spin_orbit_per_eV_per_atom": 0.23, "dimensions_of_bonding": 3, "is_polar": false, "nearest_neighbours_Å": {"Mn–Se": 2.5, "Np–Se": 2.92, "Tl–Se": 3.3}, "neighbours": {"Tl": "7 Se (2 at 3.30, 2 at 3.45 and 3 at 3.48 Å) and 1 Tl at 3.78 Å", "Mn": "4 Se (1 at 2.50, 1 at 2.51 and 2 at 2.54 Å), 2 Mn at 2.98 Å and 2 Np at 3.43 Å [MnSe₄ tetrahedron]", "Np": "6 Se (4 at 2.92 and 2 at 2.99 Å) and 4 Mn at 3.43 Å [NpSe₆ octahedron]", "Se1": "3 Mn (1 at 2.51 and 2 at 2.54 Å), 1 Np at 2.99 Å and 3 Tl at 3.48 Å", "Se2": "1 Mn at 2.50 Å, 2 Np at 2.92 Å and 4 Tl (2 at 3.30 and 2 at 3.45 Å)"}, "shortest_distances_of_other_pairs_Å": {"Tl–Mn": 3.81}, "lowest_mixture_of_other_formulas": [{"formula": "MnSe", "space_group": "P6_3/mmc", "share_of_atoms": 0.444, "formation_energy_eV_per_atom": -0.93, "structure_is_from": "the Materials Project"}, {"formula": "TlNpSe2", "space_group": "R-3m", "share_of_atoms": 0.444, "formation_energy_eV_per_atom": -1.367, "structure_is_from": "OQMD"}, {"formula": "Tl", "share_of_atoms": 0.111}], "energy_above_that_mixture_meV_per_atom": 69}, "structure": {"cell": {"a": 15.311, "b": 4.072, "c": 7.935, "beta": 107.5}, "sites": [["Tl", "4i", 0.129, 0, 0.5521], ["Mn", "4i", 0.3237, 0, 0.0238], ["Np", "2a", 0, 0, 0], ["Se", "4i", 0.202, 0, 0.1767], ["Se", "4i", 0.4783, 0, 0.2484]], "relaxed_in": "r²SCAN+rVV10", "before_relaxation": {"source": "a calculated one from the Alexandria database", "space_group": "C2/m", "cell": {"a": 15.367, "b": 4.178, "c": 7.916, "beta": 109.23}, "sites": [["Tl", "4i", 0.1328, 0, 0.5718], ["Mn", "4i", 0.3187, 0, 0.0153], ["Np", "2a", 0, 0, 0], ["Se", "4i", 0.1983, 0, 0.1744], ["Se", "4i", 0.4783, 0, 0.2374]]}}, "notes_on_the_results": {"notes": ["Through its 7 Se, Tl shares faces with 3 Tl and 1 Np, edges with 4 Tl, 3 Mn and 1 Np, and corners with 7 Mn and 6 Np. Through its 4 Se, Mn shares edges with 3 Tl, 2 Mn and 2 Np, and corners with 7 Tl, 2 Mn (Mn–Se–Mn 107°) and 1 Np. Through its 6 Se, Np shares faces with 2 Tl, edges with 2 Tl, 4 Mn and 2 Np, and corners with 12 Tl and 2 Mn.", "The formation energy is relative to hcp Tl, antiferromagnetic δ-Mn (lower in r²SCAN+rVV10 than its usual form), α-Np and trigonal Se.", "Its electrons could fill whole bands, but these overlap the next by at least 0.83 eV. DFT can miss strong correlation in the 5f bands of neptunium, so the real states at the Fermi level may be quite different."]}, "run_times": {"relaxation_and_ground_state": ["The learned potential PET-OMat, first guess at the structure, which DFT may not use (9 atoms): 12 s on 4 vCPUs (AMD EPYC).", "r²SCAN+rVV10 single point (9 atoms, 48 k-points, spin-polarised): 3.4 min on 4 vCPUs (Intel Xeon).", "r²SCAN+rVV10 single point, 22 runs (spin-polarised, light settings): from 25 s (9 atoms, 144 k-points) to 4.1 min (18 atoms, 72 k-points) on 16 vCPUs (Intel Xeon), summing to 32 min.", "r²SCAN+rVV10 relaxation, 6 runs (spin-polarised): from 4.7 min (9 atoms, 160 k-points, 11 steps) to 16 min (18 atoms, 108 k-points, 10 steps) on 16 vCPUs, summing to 55 min.", "r²SCAN+rVV10 single point with band energies (18 atoms, 216 k-points, bands at 162 k-points, spin-polarised): 4.9 min on 16 vCPUs (Intel Xeon).", "r²SCAN+rVV10 single point with density of states (18 atoms, 48 k-points, 384-point k-mesh for the density of states, spin-polarised): 2.4 min on 16 vCPUs (Intel Xeon).", "r²SCAN+rVV10+SOC single point with density of states (18 atoms, 48 k-points, 384-point k-mesh for the density of states): 70 min on 16 vCPUs (Intel Xeon).", "Together these used 44 vCPU-hours."]}}